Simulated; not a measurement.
{"formula": "TiNbVSn", "space_group": "F-43m", "property": "Bader charges", "method": {"name": "r²SCAN, with Bader's analysis of the density", "program": "our DFT code", "known_error": "In our tests on over 100 crystals, our DFT code's and VASP's mean charges of an element differed by 0.01 e in the median, and by about 0.3 e at most, in perchlorates, where our DFT code's match a calculation with all the electrons."}, "notes": ["A Bader charge is not an oxidation state: in a salt it's usually smaller, and in an alloy it also counts how the atoms share the space.", "Our own script averages the atoms' charges, and gives any maximum of the density on a bond between two like atoms of a non-metal or metalloid to those atoms.", "Electrons between the atoms, as in an electride, count as an atom's unless the density has a maximum there.", "The values leave out spin–orbit coupling.", "The remaining notes are on the crystal's structure and ground state.", "r²SCAN can give a metal moments that are too large, or that the real one lacks, and can choose the wrong order."], "structure": {"cell": {"a": 6.521}, "sites": [["Ti", "4a", 0, 0, 0], ["Nb", "4c", 0.25, 0.25, 0.25], ["V", "4b", 0.5, 0.5, 0.5], ["Sn", "4d", 0.75, 0.75, 0.75]], "relaxed_in": "r²SCAN", "starting_structure": "a calculated one from the Alexandria database"}, "values": {"mean_charges_e": {"Ti": 0.93, "Nb": -0.2, "V": 0.39, "Sn": -1.12}, "mean_basin_volumes_Å3": {"Ti": 11.8, "Nb": 20.0, "V": 13.6, "Sn": 23.8}}, "ground_state": {"method": "r²SCAN", "program": "our DFT code", "energy_above_hull_meV_per_atom": 42, "magnetic_order": "ferrimagnetic"}, "run_times": {"this_property": ["Our DFT code, r²SCAN single point with Bader charges (4 atoms, 8×8×8 k-mesh, spin-polarised): 23 s on 4 vCPUs (AMD EPYC)."]}}